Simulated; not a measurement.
{"formula": "Y2Pd2Si3", "space_group": "Cmcm", "property": "orbital make-up of the electronic states", "method": {"name": "r²SCAN, with Löwdin's projections of the states", "program": "our DFT code", "known_error": "In our tests on 61 crystals, our DFT code and VASP agreed within 0.05 eV on a centre and 1 point on a share nine times in ten, but another choice of orbitals often changes a share by 10 to 60% of itself, and typically moves a centre by 0.1 eV, or by 0.3 for an early metal's d and 0.7 for a metal's p."}, "notes": ["Our DFT code projects the states on free atoms' orbitals, made orthogonal by Löwdin's method, and our own script averages over energy, so counts and shares are approximate.", "A shell's centre is the mean energy of the middle 80% of its filled states, over all its element's atoms, and its marks are the means around their 10% and 90% points. Its count includes its share of the bonds, so a formally empty shell has one too.", "Energies are from the Fermi level, and states are counted down to −12 eV, or −17 for Y 4d and Si 3p. A shell may have gaps between its marks, so its centre is a mean and needn't be a level. Weight in a distant band can pull a mark far out, and the centre too.", "Densities of states are of both spins, and are converged to about 5%, except beside narrow peaks and in dips. Those at the Fermi level are averaged over about 0.1 eV, so beside a steep edge they take in its tail.", "The rest of the states lies in shells that aren't named, such as most elements' outer s, or in no orbital, as between the atoms. Most metals' empty p shells aren't projected on, so their neighbours' counts and shares take in part of that weight.", "The d shell of Y is wide enough to take in part of the neighbours' states, so its weight in the filled states and at the Fermi level can be too high."], "structure": {"cell": {"a": 4.155, "b": 17.666, "c": 6.881}, "sites": [["Y", "4c", 0, 0.0543, 0.25], ["Y", "4c", 0, 0.8457, 0.25], ["Pd", "8f", 0, 0.3077, 0.5486], ["Si", "4c", 0, 0.2248, 0.25], ["Si", "8f", 0, 0.44, 0.0727]], "relaxed_in": "r²SCAN", "starting_structure": "a calculated one from the Alexandria database"}, "values": {"filled_shells": {"Y 4d": {"electrons_per_atom": 2.2, "centre_eV": -2.71, "lower_mark_eV": -7.6, "upper_mark_eV": -0.4}, "Pd 4d": {"electrons_per_atom": 9.2, "centre_eV": -3.85, "lower_mark_eV": -5.4, "upper_mark_eV": -2.1}, "Si 3p": {"electrons_per_atom": 2.9, "centre_eV": -3.47, "lower_mark_eV": -6.6, "upper_mark_eV": -0.9}}, "states_at_the_fermi_level_per_eV_per_atom": 0.42, "mean_states_per_eV_per_atom_in_ranges_from_the_fermi_level": {"−1.5 to 0 eV": 0.45, "−0.3 to 0 eV": 0.41, "0 to 0.3 eV": 0.47, "0 to 1.5 eV": 0.32}, "shares_at_the_fermi_level_percent": {"Y 4d": 37, "Si 3p": 33, "Pd 4d": 22, "the rest": 9}, "states_at_the_fermi_level_per_eV_per_atom_of_its_element": {"Y 4d": 0.55, "Pd 4d": 0.32, "Si 3p": 0.32}}, "ground_state": {"method": "r²SCAN", "program": "our DFT code", "energy_above_hull_meV_per_atom": 30, "magnetic_order": "none"}, "notes_on_the_results": {"notes": ["Within 1.5 eV of the Fermi level the density of states, per eV and atom and averaged over about 0.1 eV, is highest (0.63) at −1.30 eV. Within 1.5 eV of the Fermi level it is lowest (0.18) at +0.70 eV."]}, "run_times": {"this_property": ["Our DFT code, r²SCAN single point with density of states (14 atoms, 405 k-points, 2,560-point k-mesh for the density of states): 51 s on 16 vCPUs (AMD EPYC)."]}}